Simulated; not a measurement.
{"conductor": "AuAl2 (fluorite)", "space_group": "Fm-3m (225)", "shape": "a free-standing wire along [100]", "atoms_in_the_bare_cut's_repeat": "Al4Au2", "nominal_diameter_nm_at_r²SCAN's_lattice": 0.48, "series": ["The wires of AuAl2 (fluorite) along [100]"], "about": "The ballistic conductance counts the channels that are open along the current, with the atoms at rest. It's the most that this perfect periodic structure could pass, with ideal contacts, and isn't a resistivity: a real line conducts far less once it's longer than a mean free path, and roughness can scatter its surface's states most.", "method": "Plane-wave PAW DFT in VASP, in r²SCAN, PBEsol, RPBE and PBEsol+SOC, at 450 eV, with the datasets Al and Au, about 11 Å of vacuum and no dipole correction. The structure is r²SCAN's, and in PBEsol and RPBE it's scaled evenly to that method's own bulk volume, without being relaxed again. PBEsol+SOC adds spin–orbit coupling to PBEsol's converged potential, without further self-consistency. The self-consistent run, which gives the work function, has a Gaussian smearing of 0.06 eV, and k-points that span 60 Å or more. In its fixed potential we took the bands and their slopes at 53 k-points in r²SCAN, on a mesh that is 8 times as fine near the Fermi level. Our own script then continued each level linearly across its cell of that mesh, found the chemical potential at 300 K, and averaged the number of open channels over the electrons' energies. The bulk's values are calculated likewise, along the same direction. The nominal diameter and cross-section are those of a cylinder that holds the conductor's atoms at the bulk's mean volume for an atom. The excess energy is at 0 K, over as much of the bulk crystal as its atoms make. 1 fΩ m² is 10⁻¹⁵ Ω m², and one quantum is 77.5 µS.", "structure_found_by": "Of the round cuts of about this diameter through the crystal, we took the one that breaks the fewest bonds for its girth and keeps near the formula, by a count of bonds and not by DFT. It keeps r²SCAN's bulk lattice along its axis, in the shortest repeat. PBEsol relaxed all its atoms, both as cut and from a shaken start with no symmetry. The shaken one ended 0.011 eV lower, and r²SCAN then relaxed that. Longer repeats and other packings weren't searched, so it needn't be the lowest form, and a real wire might reconstruct or break up. r²SCAN's relaxation has 0.1 eV of smearing, and k-points that span 80 Å or more. With those it also tried a start with parallel moments and one with mixed signs. No moment of 0.1 μB stayed that lowers the cell by 3 meV, so the final runs start with no spin. r²SCAN was also searched again with its final run's settings, from parallel and mixed moments, and the lowest settled state is taken if it's over 3 meV lower, in that method alone and with no further relaxation. A gain of under 30 meV must also pass 3 meV on denser k-points. We also relaxed it once more from the start that gave r²SCAN's second state, but that didn't end clearly lower, so it isn't used.", "tests": "Our sums gave free electrons' exact conductance within 1% in one, two and three dimensions, but they can miscount at a node or a small gap, usually upwards, unless the mesh there is very fine. Several metals' bulk conductances are within about 1% of those that a second code, our DFT code, gave by another method, and CoSi's and CuAl2's within 3%. A finer mesh moved most tested bulks' by at most about 1%. In six wires, of Cu, Ru, Mo, NiAl, CoSi and NbAs, a cutoff of 600 eV, 5 Å more vacuum or denser k-points in the self-consistent run moved r²SCAN's conductance by at most 1.3%, its excess energy by 0.2% and its work function by 0.09 eV (2%). Two other settings matter more. ", "lab_check": "The conductance hasn't been checked against measurements. The work functions missed our check, on 24 clean faces of ten elements, in films of 1.5 nm or more, against Derry, Kern and Worth's recommended values (as arXiv:1902.07811 quotes them). On average r²SCAN's were 0.28 eV (5.9%) off, PBEsol's 0.20 eV (4.2%) and RPBE's 0.41 eV (8.7%), mostly too low, where our mark was 5%. Their changes between faces were 38 to 43% off, against a mark of 35%, though about 89% had the right sign.", "doubts": ["Some of these results are doubtful; see the notes after them."], "results": {"r²SCAN": {"ballistic_conductance_along": {"[100]": {"in_quanta_of_2e2_over_h": 1.74, "per_area_of_the_cross_section_per_fOhm_m2": 0.749, "the_bulk's_per_fOhm_m2": 0.734, "over_the_bulk's": 1.02, "quanta_with_the_chemical_potential_shifted_by_eV": {"-0.2": 1.96, "-0.1": 1.98, "+0.1": 2.79, "+0.2": 3.04}, "conductivity_over_the_bulk's_if_all_states_had_one_lifetime": 0.676}}, "density_of_states_at_the_chemical_potential_per_eV_and_atom_of_the_conductor": 0.471, "the_bulk's_density_of_states": 0.292, "work_function_eV": 4.02, "excess_energy_eV_per_atom": 1.379, "excess_energy_per_nominal_surface_J_m2": 1.47, "another_state_of_the_spins": {"from": "larger starting moments", "moments_muB": {"least": -0.01, "most": 0.01, "sum": 0.0}, "check": "With k-points that span 150 Å, starting from larger moments lowered the cell by 0.2 meV at best, perhaps in another state. That is under 3 meV, so the relaxation's own state is kept.", "conductance_per_area_per_fOhm_m2": {"[100]": 0.269}}}, "PBEsol": {"lengths_scaled_by": 0.9993, "ballistic_conductance_along": {"[100]": {"in_quanta_of_2e2_over_h": 2.64, "per_area_of_the_cross_section_per_fOhm_m2": 1.14, "the_bulk's_per_fOhm_m2": 0.742, "over_the_bulk's": 1.53, "quanta_with_the_chemical_potential_shifted_by_eV": {"-0.2": 1.95, "-0.1": 2.07, "+0.1": 2.62, "+0.2": 3.0}, "conductivity_over_the_bulk's_if_all_states_had_one_lifetime": 1.01}}, "density_of_states_at_the_chemical_potential_per_eV_and_atom_of_the_conductor": 0.601, "the_bulk's_density_of_states": 0.302, "work_function_eV": 4.05, "excess_energy_eV_per_atom": 1.393, "excess_energy_per_nominal_surface_J_m2": 1.48}, "RPBE": {"lengths_scaled_by": 1.015, "ballistic_conductance_along": {"[100]": {"in_quanta_of_2e2_over_h": 2.97, "per_area_of_the_cross_section_per_fOhm_m2": 1.24, "the_bulk's_per_fOhm_m2": 0.727, "over_the_bulk's": 1.71, "quanta_with_the_chemical_potential_shifted_by_eV": {"-0.2": 2.01, "-0.1": 2.89, "+0.1": 2.7, "+0.2": 2.96}, "conductivity_over_the_bulk's_if_all_states_had_one_lifetime": 1.33}}, "density_of_states_at_the_chemical_potential_per_eV_and_atom_of_the_conductor": 0.512, "the_bulk's_density_of_states": 0.309, "work_function_eV": 3.96, "excess_energy_eV_per_atom": 1.062, "excess_energy_per_nominal_surface_J_m2": 1.1}, "PBEsol+SOC": {"lengths_scaled_by": 0.9993, "ballistic_conductance_along": {"[100]": {"in_quanta_of_2e2_over_h": 0.441, "per_area_of_the_cross_section_per_fOhm_m2": 0.19, "the_bulk's_per_fOhm_m2": 0.661, "over_the_bulk's": 0.287, "quanta_with_the_chemical_potential_shifted_by_eV": {"-0.2": 1.91, "-0.1": 1.53, "+0.1": 0.94, "+0.2": 1.41}, "conductivity_over_the_bulk's_if_all_states_had_one_lifetime": 0.0913}}, "gap_eV": 0.07, "density_of_states_at_the_chemical_potential_per_eV_and_atom_of_the_conductor": 0.243, "the_bulk's_density_of_states": 0.302}}, "agreement_on_the_conductance_per_area": {"[100]": {"range_across_methods_as_percent_of_their_mean": 127, "it_is": "above the bulk's in some methods, and below it in others"}}, "inside_the_wire": {"about": "In r²SCAN. The shares of the conductance along [100] weigh each state by its projections on the atoms' spheres, which favour d orbitals.", "a_bond_joins_atoms_of_the_ideal_cut_within_A": 3.12, "percent_of_the_bulk's_bonds_lost": 50, "mean_change_in_a_bond's_length_percent": -1.8, "widest_distance_across_between_nuclei_A": 3.0, "percent_of_atoms_that_lost_a_bond": 100, "percent_of_the_conductance_on_those": 100}, "structure_in_r²SCAN": {"repeat_A": [[6.0043, 0.0, 0.0]], "currents'_directions": {"[100]": [1.0, 0.0, 0.0]}, "atoms_A": [["Au", 0.007, 2.489, 4.996], ["Al", 4.654, 2.477, 7.147], ["Al", 4.651, 4.637, 5.013], ["Al", 1.363, 2.477, 7.148], ["Al", 1.359, 4.643, 5.021], ["Au", 3.008, 4.297, 6.832]]}, "notes_on_the_results": {"doubts": ["In r²SCAN the conductance changes by over half within 0.1 eV of the chemical potential, so a small error in the levels would move it much.", "In r²SCAN two starts ended in different states of the spins. ", "In PBEsol+SOC it has a gap, so only thermal carriers conduct, and their number is very unsure, as these functionals usually underestimate gaps. The work function is then counted from within that gap."]}, "run_times": ["r²SCAN relaxation of a bulk crystal, in VASP, 2 runs (3 atoms): 28 to 55 s each on 16 vCPUs (AMD EPYC, Intel Xeon).", "r²SCAN bands of a bulk crystal, in VASP (3 atoms): 250 s on 32 vCPUs (AMD EPYC).", "PBEsol relaxation of a bulk crystal, in VASP, 2 runs (3 atoms): 12 to 22 s each on 16 vCPUs (AMD EPYC, Intel Xeon).", "PBEsol bands of a bulk crystal, in VASP (3 atoms): 193 s on 32 vCPUs (AMD EPYC).", "RPBE relaxation of a bulk crystal, in VASP, 2 runs (3 atoms): 10 to 20 s each on 16 vCPUs (Intel Xeon).", "RPBE bands of a bulk crystal, in VASP (3 atoms): 157 s on 32 vCPUs (AMD EPYC).", "PBEsol bands with spin–orbit coupling of a bulk crystal, in VASP (3 atoms): 761 s on 32 vCPUs (Intel Xeon).", "PBEsol relaxation of a wire, in VASP, 2 runs (6 atoms): 60 to 88 s each on 16 vCPUs (AMD EPYC).", "r²SCAN relaxation of a wire, in VASP (6 atoms): 158 s on 16 vCPUs (Intel Xeon).", "r²SCAN single point of a wire, in VASP, 7 runs (6 atoms): 54 to 470 s each on 16 vCPUs (AMD EPYC, Intel Xeon).", "r²SCAN bands of a wire, in VASP, 2 runs (6 atoms): 357 to 745 s each on 16 vCPUs (AMD EPYC).", "r²SCAN single point of a bulk crystal, in VASP (3 atoms): 64 s on 16 vCPUs (Intel Xeon).", "PBEsol bands of a wire, in VASP (6 atoms): 147 s on 16 vCPUs (AMD EPYC).", "PBEsol single point of a bulk crystal, in VASP (3 atoms): 27 s on 16 vCPUs (AMD EPYC).", "RPBE bands of a wire, in VASP (6 atoms): 267 s on 16 vCPUs (AMD EPYC).", "RPBE single point of a bulk crystal, in VASP (3 atoms): 20 s on 16 vCPUs (Intel Xeon).", "PBEsol bands with spin–orbit coupling of a wire, in VASP (6 atoms): 646 s on 16 vCPUs (Intel Xeon).", "r²SCAN relaxation and then bands of a wire, in VASP (6 atoms): 924 s on 16 vCPUs (Intel Xeon)."]}